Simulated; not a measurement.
{"formula": "Ba2Sn3O8", "space_group": "C2/m", "property": "point defect", "of": {"defect": "Ba on Sn's site", "site": ["Sn", "4h", 0, 0.2594, 0.5]}, "method": {"name": "HSE06 supercell at one k-point, with the atoms held where r²SCAN left them after a search in PBEsol, and corrected for its size", "program": "VASP 6.6.1, with our DFT code for the band gap and the permittivities, and pydefect 0.10.1 for the correction", "known_error": "This sort of defect wasn't checked systematically, but donors' levels deeper than 0.1 eV were 0.3 eV from measured ones on average, and anion vacancies' 0.5 eV; it binds localised holes less deeply than our study in r²SCAN, by up to 2 eV in the widest gaps."}, "notes": ["VASP then ran HSE06 on six of the defect's structures and on the perfect cell, with the atoms held. Those are the states that were stable in r²SCAN or might become so, and the hybrid hasn't tested any other charge. The valence-band top is the perfect cell's highest level, moved by r²SCAN's step from its k-point to the true top, and the gap of 3.9 eV is HSE06's by our DFT code. These values leave out spin–orbit coupling, which hardly changes the ground state's gap.", "Each charge's spin was chosen at a k-point that splits degenerate levels, and in PBEsol unless another came close there, so a higher one may be the true one. This Ba has no valence electron left to give once the defect's charge is −2, so at 0 the further holes are on the host's atoms. Only the nearest neighbours are listed, so longer bonds may be left out.", "The remaining notes are on the crystal's structure and ground state.", "The gap in r²SCAN is typically 20 to 30% too narrow, by our tests."], "caution": "Some of these results are doubtful; see the notes after them.", "values": {"host_band_gap_eV": 3.87, "stable_charges": null, "transition_levels": [{"charges": "+2/+1", "above_valence_band_eV": null, "below_conduction_band_eV": null}, {"charges": "+1/0", "above_valence_band_eV": null, "below_conduction_band_eV": null}, {"charges": "0/-2", "above_valence_band_eV": 1.65, "below_conduction_band_eV": 2.22}]}, "structure": {"cell": {"a": 12.628, "b": 6.49, "c": 5.475, "beta": 110.01}, "sites": [["Ba", "4i", 0.2822, 0, 0.832], ["Sn", "2a", 0, 0, 0], ["Sn", "4h", 0, 0.2594, 0.5], ["O", "4i", 0.0914, 0, 0.4031], ["O", "4i", 0.3966, 0, 0.5215], ["O", "8j", 0.0929, 0.2169, 0.8853]], "relaxed_in": "r²SCAN", "starting_structure": "a calculated one, made by putting other elements into a structure from the Materials Project or the Crystallography Open Database and relaxing it with the learned potential PET-OMat"}, "ground_state": {"method": "r²SCAN", "program": "our DFT code", "energy_above_hull_meV_per_atom": 46, "magnetic_order": "none"}, "notes_on_the_results": {"notes": ["Charges from +2 to −2 were calculated, in a supercell of 65 atoms whose images lie 10.2 Å apart. There, at one mean-value k-point, away from Γ, VASP relaxed 22 defect structures with PBEsol, and then, with r²SCAN, the best at each charge that the defect held. A relaxation stops, often at its first step in the second functional, once it is predicted to gain under 4 meV more in the first or 8 meV in the second, and that gain is counted. One that runs out of steps may have up to 50 meV left. The size correction (after Kumagai and Oba) uses a static permittivity of 9.3 to 10.4 by axis. Of two sites it is on the one that is lowest at a charge of −2, by 1.42 eV in PBEsol. Its other charges were started only there, and on another site its levels may differ.", "The study in r²SCAN has these doubts. At a charge of +1, but for the move of the valence-band top to HSE06's, holes are bound hardly more deeply than in the perfect crystal, if at all, and may lie on the host. So that charge isn't counted. By this method a hole also traps itself in the perfect crystal, by 0.63 eV, so no more than the rest of its depth binds it to the defect. Whether a charge more positive than 0 is stable isn't known, since that turns on an energy that this method can't give. The hybrid ran only on its structures, so a level beside a charge of +1 isn't settled here either.", "As the Fermi level rises through the gap, the defect's charge seems to go from +2 to +1, then 0, then −2. (+2/+1) isn't settled, and came out 0.43 eV above the valence-band top and 3.43 eV below the conduction-band bottom. (+1/0) isn't settled, and came out 1.02 eV above the valence-band top and 2.85 eV below the conduction-band bottom. (0/−2) lies 1.65 eV above the valence-band top and 2.22 eV below the conduction-band bottom. It takes more than one electron at once (negative U), and there the charge −1 lies 0.16 eV higher.", "Counting from the valence-band top, the study from r²SCAN's energies, in the same gap, has (+2/+1) at 0.54 eV; (+1/0) at 1.00 eV; (0/−1) unsettled at 1.30 eV; (−1/−2) at 1.88 eV. That study's energy at a charge of −1 isn't plain r²SCAN's, whose self-interaction tends to spread a carrier. The trapped hole's energy is taken from its orbital, as calculated in the same structure without that carrier. Not all of that study's levels are settled.", "At a charge of −2, it has 6 O at 2.56 to 2.77 Å, where Sn had 6 O at 2.05 to 2.21 Å, and 2 O atoms have moved 0.6 to 0.7 Å away from the defect's site. At a charge of 0, it has 6 O at 2.52 to 2.78 Å, where Sn had 6 O at 2.05 to 2.21 Å, and lies 0.3 Å off the site, and one O atom has moved 2.4 Å off its site, and two O have formed a bond of 1.49 Å. At a charge of +1, with one unpaired electron and 96% of the atoms' spin on two O, it has 6 O at 2.47 to 2.77 Å, where Sn had 6 O at 2.05 to 2.21 Å, and lies 0.3 Å off the site, and one O atom has moved 2.6 Å off its site, and two O have formed a bond of 1.35 Å. At a charge of +2, with two unpaired electrons and 93% of the atoms' spin on four O, it has 6 O at 2.47 to 2.84 Å, where Sn had 6 O at 2.05 to 2.21 Å, and lies 0.4 Å off the site, and one O atom has moved 2.5 Å off its site, and two O have formed a bond of 1.36 Å.", "At a charge of +2, HSE06 leaves a force of 1.7 eV/Å, net of any in the perfect cell, on an atom, so that state might gain up to some tenths of an eV by relaxing. With self-interaction taken out, the study in r²SCAN traps a hole 1.88 eV from the valence-band top, at a charge of −1. Methods can differ by half an eV or more on such a carrier, even on one structure.", "HSE06 often makes so wide a gap too narrow, by a few tenths of an eV or, in the widest, by over 2 eV, so levels may lie further from one edge or both than is given, and one just inside the true gap may be missed."]}, "run_times": {"this_property": ["Our DFT code, r²SCAN single point (13 atoms, 48 k-points): 6 s on 4 vCPUs (AMD EPYC 9R45).", "Our DFT code, HSE06 single point with band energies (13 atoms, 48 k-points, bands at 3 k-points): 82 s on 16 vCPUs (AMD EPYC).", "Our DFT code, r²SCAN single point with band energies (13 atoms, 100 k-points, bands at 4 k-points): 16 s on 4 vCPUs (AMD EPYC).", "Our DFT code, r²SCAN DFPT Γ-point phonons, permittivity and Born charges with their ground state (13 atoms, 48 k-points, further k-points of its own for the field's response): 29 s on 16 vCPUs (AMD EPYC).", "pydefect, finite-size charge corrections, 35 runs: 2 to 4 s each on 4 vCPUs, summing to 89 s.", "Its runs, timed or not, include those on the perfect crystal, and the semilocal search for the defect's structures."]}}